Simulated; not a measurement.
{"formula": "BiVO4", "space_group": "I4_1/a", "property": "the electronic and static permittivities, Born charges and optical vibrations at Γ", "method": {"name": "the dielectric response, starting from the crystal as relaxed in revPBE+D3", "program": "our DFT code", "run_in": "revPBE+D3", "as_run": ["Our DFT code calculated the response to a field and the vibrations at Γ by perturbation theory in revPBE+D3, for the relaxed crystal."], "by_quantity": ["birefringence: revPBE+D3, of the electrons alone, at long wavelengths; in size", "refractive index: revPBE+D3, of the electrons alone, at long wavelengths"], "in_general": "Perturbation theory gives the electronic permittivity and, except in most magnets, the Born charges. Where it can't take the ground state's functional, another stands in. Harmonic vibrations give the ions' part. Against measurements, r²SCAN's electronic permittivity was typically 5% off (HSE06's 2%), at worst 31% high or 66% low, and the top frequency 3%. Across 120 crystals, r²SCAN's static permittivity was typically 4% off below 20, and 21% above. Our DFT code gives the electrons' response and force constants. A repeat uses VASP. Our own scripts take slopes where runs give only forces or Berry phases, impose symmetry and sum rules, find the modes, and apply Gonze and Lee's formulas."}, "notes": ["Our DFT code calculated the response to a field and the vibrations at Γ by perturbation theory in revPBE+D3, for the relaxed crystal."], "values": {"electronic_permittivity": 6.99, "static_permittivity": 54.5, "refractive_index": 2.643, "birefringence": 0.218, "lowest_optical_vibration_at_Γ_in_cm⁻¹": 68, "highest_vibration_at_Γ_without_the_longitudinal_shift_in_cm⁻¹": 802, "highest_vibration_at_Γ_with_the_longitudinal_shift_in_cm⁻¹": 859}, "structure": {"origin_choice": 2, "cell": {"a": 5.134, "c": 11.681}, "sites": [["Bi", "4a", 0, 0.25, 0.125], ["V", "4b", 0, 0.25, 0.625], ["O", "16f", 0.1396, -0.0004, 0.2961]], "relaxed_in": "revPBE+D3", "starting_structure": "a calculated one from the Materials Project"}, "notes_on_the_results": {"notes": ["Electronic permittivity ε∞, with the ions held: 7.37 in the plane of a and b and 6.23 along c, with a mean of 6.99. Well below the gap and above the vibrations, the mean gives a refractive index of 2.643, and the birefringence is 0.218, with the lower index for a field along c.", "Born charges in e, as means over directions: Bi +5.82, V +4.99 (principal values +3.90, +5.53 and +5.53), O −2.70 (principal values −5.02, −2.18 and −0.91).", "Static permittivity, with the ions free and the cell held: 51.7 in the plane of a and b and 60.0 along c, with a mean of 54.5. Of the 47.5 that the ions add to the mean, 25.0 comes from the vibration at 117 cm⁻¹ (kinetic energy 48% O, 32% Bi and 20% V) and 16.7 from that at 78 cm⁻¹ (35% Bi, 34% O and 31% V). The polar vibrations' mean frequency, weighted by what each adds and taken over inverse squares, is 101 cm⁻¹.", "Optical vibrations at Γ, without the longitudinal shift, run from 68 to 802 cm⁻¹, and number 33. The lowest one's kinetic energy is 95% Bi, and the highest one's 100% O. With the field that a long polar wave brings, the highest frequency in any direction is 859 cm⁻¹, and that vibration's kinetic energy is 68% O and 32% V."]}, "run_times": {"this_calculation": ["Our DFT code, revPBE+D3 DFPT Γ-point phonons, permittivity and Born charges with their ground state (12 atoms, 128 k-points, 128-point k-mesh for the density and further k-points of its own for the field's response): 17 s on 16 vCPUs (AMD EPYC).", "Our DFT code, revPBE+D3 DFPT Γ-point phonons with their ground state (12 atoms, 432 k-points): 39 s on 16 vCPUs (Intel Xeon).", "Together these used 15 vCPU-minutes."]}}